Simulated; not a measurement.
{"formula": "Rb2KCu2Cl7", "space_group": "I4/mmm", "property": "altermagnetism and spin splitting", "method": {"name": "r²SCAN+U+rVV10 (U = 3 eV on Cu)", "program": "dft", "known_error": "Its classing of a given order agreed with a second analysis for all 137 antiferromagnets in our tests, so it is as sure as the calculated order and structure."}, "notes": ["These values belong to the calculated collinear order, which may well not be the real one, and another order would have others.", "In the calculated order, spins are opposed in all of the Cu–Cu pairs at 4.71 Å and in none at 4.90 Å. The real crystal's pattern can be another.", "The remaining notes are on the crystal's structure and ground state.", "r²SCAN+U+rVV10 can choose the wrong magnetic order, or give one to a crystal that really has none."], "caution": "The crystal's structure or ground state is in some doubt; see the notes after the results.", "values": {"is_altermagnet": false, "largest_spin_moment_within_a_sphere_μB": 0.47}, "structure": {"cell": {"a": 4.902, "c": 24.744}, "sites": [["Rb", "4e", 0, 0, 0.1792], ["K", "2a", 0, 0, 0], ["Cu", "4e", 0, 0, 0.4049], ["Cl", "2b", 0, 0, 0.5], ["Cl", "4e", 0, 0, 0.311], ["Cl", "8g", 0, 0.5, 0.0908]], "relaxed_in": "r²SCAN+U+rVV10 (U = 3 eV on Cu)", "starting_structure": "a calculated one from the Alexandria database"}, "ground_state": {"method": "r²SCAN+U+rVV10", "program": "dft", "energy_above_hull_meV_per_atom": 37, "magnetic_order": "antiferromagnetic"}, "notes_on_the_results": {"notes": ["It isn't an altermagnet, since an inversion takes one spin's atoms to the other's, which makes the two spins' bands the same at every k-point. None of the orders that were searched is one.", "The remaining notes are on the crystal's structure and ground state.", "The crystal comes out as a metal with its U, which suits insulators: a U favours moments, and an order of charges or orbitals that would open a gap can be missed."]}}